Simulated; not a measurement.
{"formula": "Ag3Te2Cl", "space_group": "P-1", "property": "Bader charges", "method": {"name": "r²SCAN+rVV10, with Bader's analysis of the density", "program": "our DFT code", "known_error": "In our tests on over 100 crystals, our DFT code's and VASP's mean charges of an element differed by 0.01 e in the median, and by about 0.3 e at most, in perchlorates, where our DFT code's match a calculation with all the electrons."}, "notes": ["Sites are numbered by element in the order of the structure's list, and are given only where an element's atoms differ by 0.05 e or more.", "A Bader charge is not an oxidation state: in a salt it's usually smaller, and in an alloy it also counts how the atoms share the space.", "Our own script averages the atoms' charges, and gives any maximum of the density on a bond between two like atoms of a non-metal or metalloid to those atoms.", "The values leave out spin–orbit coupling.", "The remaining notes are on the crystal's structure and ground state.", "r²SCAN+rVV10 puts Cu's and Ag's filled d levels too high, so such a compound's gap is typically 0.6 to 1.1 eV too narrow, and can close."], "caution": "The crystal's structure or ground state is in some doubt; see the notes after the results.", "values": {"mean_charges_e": {"Ag": 0.28, "Te": -0.12, "Cl": -0.61}, "charges_of_unlike_sites_e": {"Ag1": 0.31, "Ag2": 0.21, "Ag3": 0.33}, "mean_basin_volumes_Å3": {"Ag": 21.2, "Te": 31.9, "Cl": 24.5}}, "structure": {"cell": {"a": 6.4, "b": 6.71, "c": 8.278, "alpha": 113.52, "beta": 107.19, "gamma": 94.03}, "sites": [["Ag", "2i", 0.0626, 0.2002, 0.3046], ["Ag", "2i", 0.3654, 0.5785, 0.1052], ["Ag", "2i", 0.3947, 0.9503, 0.7297], ["Te", "2i", 0.1927, 0.8345, 0.3576], ["Te", "2i", 0.1851, 0.4805, 0.7223], ["Cl", "2i", 0.2872, 0.1507, 0.0641]], "relaxed_in": "r²SCAN+rVV10", "starting_structure": "a calculated one from the Alexandria database"}, "ground_state": {"method": "r²SCAN+rVV10", "program": "our DFT code", "energy_above_hull_meV_per_atom": 60, "magnetic_order": "none"}, "notes_on_the_results": {"notes": ["The remaining notes are on the crystal's structure and ground state.", "The crystal's relaxation moved far from the starting structure."]}, "run_times": {"this_property": ["Our DFT code, r²SCAN+rVV10 single point with Bader charges (12 atoms, 150 k-points): 23 s on 16 vCPUs (Intel Xeon)."]}}